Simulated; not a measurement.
{"formula": "C15H19ClO3", "space_group": "P-1", "property": "band gap under pressure", "method": {"name": "r²SCAN+rVV10, from cells of slightly less and more volume with the shape and atoms relaxed, at 0 K", "program": "dft", "known_error": "In our tests of r²SCAN on nine mostly stiff crystals without moments, the gap's dE/d ln V was on average 1.0 eV from the measured one and its dE/dP 7 meV per GPa, though a soft crystal's error per GPa can be many times that."}, "notes": ["Its molecules, chains or layers are only weakly bound to one another, so the modulus, and any slope per GPa, is rough.", "The remaining notes are on the crystal's structure and ground state.", "In a crystal of molecules, the gap in r²SCAN+rVV10 was typically 35 to 45% narrower than by G₀W₀ in our tests."], "caution": "Some of these results are doubtful; see the notes after them.", "values": {"gap_slope_with_pressure_meV_per_GPa": -57.5, "gap_slope_with_log_volume_eV": 0.53, "least_direct_gap_slope_with_log_volume_eV": 0.5, "hydrostatic_bulk_modulus_GPa": 9.2}, "structure": {"cell": {"a": 8.392, "b": 9.09, "c": 10.428, "alpha": 71.42, "beta": 75.01, "gamma": 73.03}, "sites": [["C", "2i", 0.0122, 0.2132, 0.2745], ["C", "2i", 0.0184, 0.2589, 0.1329], ["C", "2i", 0.1136, 0.6248, 0.92], ["C", "2i", 0.1048, 0.0979, 0.834], ["C", "2i", 0.122, 0.7173, 0.6376], ["C", "2i", 0.1963, 0.2583, 0.5974], ["C", "2i", 0.25, 0.5511, 0.8343], ["C", "2i", 0.252, 0.5988, 0.6927], ["C", "2i", 0.2558, 0.1351, 0.7235], ["C", "2i", 0.3487, 0.5551, 0.2732], ["C", "2i", 0.382, 0.4217, 0.9014], ["C", "2i", 0.3737, -0.0154, 0.6903], ["C", "2i", 0.3679, 0.8085, 0.0889], ["C", "2i", 0.4752, 0.266, 0.7219], ["C", "2i", 0.466, 0.6665, 0.1861], ["H", "2i", 0.0224, 0.2068, 0.8584], ["H", "2i", 0.0322, 0.0434, 0.7969], ["H", "2i", 0.1123, 0.586, 1.0297], ["H", "2i", 0.1256, 0.2045, 0.0663], ["H", "2i", 0.1094, 0.2141, 0.5651], ["H", "2i", 0.1284, 0.3713, 0.6218], ["H", "2i", 0.1279, 0.7566, 0.5274], ["H", "2i", 0.1454, 0.015, 0.9275], ["H", "2i", 0.2362, 0.623, 0.327], ["H", "2i", 0.301, 0.2781, 0.5122], ["H", "2i", 0.2636, 0.8767, 0.1488], ["H", "2i", 0.3045, 0.9275, 0.652], ["H", "2i", 0.3107, 0.505, 0.2068], ["H", "2i", 0.3547, 0.5474, 0.6213], ["H", "2i", 0.3172, 0.7642, 0.0258], ["H", "2i", 0.4094, 0.4574, 0.3501], ["H", "2i", 0.4189, 0.9002, 0.7817], ["H", "2i", 0.4821, 0.012, 0.6113], ["H", "2i", 0.4496, 0.8862, 0.0204], ["O", "2i", 0.3414, 0.2049, 0.7906], ["O", "2i", 0.3702, 0.3855, 0.0259], ["O", "2i", 0.4552, 0.735, 0.3953], ["Cl", "2i", 0.1738, 0.0627, 0.3418]], "relaxed_in": "r²SCAN+rVV10", "starting_structure": "a measured one from the Crystallography Open Database"}, "ground_state": {"method": "r²SCAN+rVV10", "program": "dft", "energy_above_hull_meV_per_atom": 155, "band_gap_eV": 3.3, "magnetic_order": "none"}, "notes_on_the_results": {"notes": ["With 2% less and more volume (steps of 0.02 in ln V), and the shape and atoms relaxed, the pressure changes by +0.20 and −0.17 GPa, which is a bulk modulus of 9.2 GPa. Each 1% of volume changes a by 0.23%, b by 0.26% and c by 0.46%, and the angles too.", "The r²SCAN+rVV10 gap changes by −11 meV when squeezed and by +10 meV when stretched, so dE/d ln V is 0.53 eV and dE/dP is −57.5 meV per GPa.", "The least direct gap changes by −11 meV when squeezed and by +9 meV when stretched, so its dE/d ln V is 0.50 eV and its dE/dP is −53.9 meV per GPa.", "A slope of under 1 eV in the volume is within the method's error, so even its sign is unsure.", "The remaining notes are on the crystal's structure and ground state.", "Its volume ends 10% smaller than in the measured structure from which it began. The calculation leaves out thermal and zero-point expansion."]}, "run_times": {"this_property": ["r²SCAN+rVV10 relaxation in a fixed cell, 11 runs (76 atoms, 60 k-points): from 50 s (1 step) to 3.4 min (6 steps) on 16 vCPUs, summing to 24 min.", "r²SCAN+rVV10 single point with band energies, 3 runs (76 atoms, 18 k-points, bands at 68 k-points): 27 to 32 s each on 16 vCPUs (Intel Xeon), summing to 90 s.", "Together these used 6.7 vCPU-hours."]}}